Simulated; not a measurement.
{"material": "amorphous Ta₀.₉Sr₀.₁O₁.₇₁N₀.₄₃ on InP", "family": "amorphous insulators on silicon, germanium and other cubic channels", "design": {"channel": "InP", "host": "Ta", "guest": "Sr", "share": 0.1, "nitrogen": 0.2}, "what": "one periodic stack of amorphous Ta₀.₉Sr₀.₁O₁.₇₁N₀.₄₃ and InP(001), with two interfaces", "formula": "In48Sr4Ta39N21O82P40", "method": "A stack is periodic, with two abrupt interfaces on InP(001), and has no native oxide, interlayer, hydrogen or fixed charge. Both of the channel's faces end in In. The insulator has just enough extra anions to take the electrons of the faces' cut bonds. The insulator was melted and quenched between the faces by the learned potential PET-MAD, with every mass set to 25 u, under restraints that keep the channel whole, its back bonds free of anions, the anions apart and the film unpolarised. Then r²SCAN relaxed it for up to about eight steps at one k-point, with the channel's inner planes held, and lined up the two sides by the potentials at their atoms. The insulator's edges are medians over 6 cells of the glass alone, which PET-MAD quenched and r²SCAN relaxed. They are from PBE0 with 1/ε∞ of exact exchange, in one snapshot of PET-MAD's zero-point and 300 K vibrations. The channel's edges are HSE06's at r²SCAN's lattice, with the valence edge raised as spin–orbit coupling raises r²SCAN's. The code is our DFT code, but for the channel's lattice and spin–orbit shift and the glass's ε∞, which are VASP's.", "check_against_measurements": {"summary": "This method failed its check, against internal photoemission from one group on 12 channels and photoemission from seven groups on silicon. Between channels, a change in the insulator's conduction edge over the channel's valence edge was 0.68 eV off (root mean square), where 0.5 was allowed and predicting no change gives 0.70. A change of insulator was 0.69 eV off for electrons, against 0.64, and 0.87 for holes, against 0.92. Without silica, both were about twice as far off as predicting no change. Against internal photoemission, the conduction edges of insulators other than silica lay 0.5 eV too low on silicon, on average, and 0.5 eV too high on germanium. Barriers for holes were 0.7 eV too high on average, and Al₂O₃'s and HfO₂'s on silicon 0.9 to 2.3 eV too high. Nine of the alloy channels weren't compared, SiGe among them. The channel's gap, which the barrier for electrons subtracts, is unchecked, as are the density, the permittivity and the bonds.", "properties": {}}, "caveats": ["The potential feels no long-range field, and it sets where the ions near the interface end up, and so the interface's dipole. Melting eight pairs again in r²SCAN moved their mean barriers by up to 0.7 eV, and the standard errors leave that out.", "A stack has a gap if r²SCAN gives it over 0.3 eV at its one k-point. The others are averaged in, and the mean is unsound if they are the majority.", "By our own rule, a cell is partly crystallised if its cations' strongest Bragg peak is over half a perfect crystal's. Glassy ones have 0.15 to 0.4 of it, and some lie between.", "The hybrid's gaps of these glasses can miss those of real films by about 2 eV either way. Silica's is 9.9 eV against a measured 8.9 (Afanas'ev and Stesmans, 2000)."], "this_stack": {"electron_barrier_ev": 1.536, "hole_barrier_ev": 1.489, "r2scan_gap_at_one_k_point_ev": 1.831}, "mean_of_all_stacks": {"electron_barrier_ev": 1.548, "hole_barrier_ev": 1.48, "percent_with_a_gap": 100.0}, "partly_crystallised": false, "strongest_bragg_peak_of_the_cations": 0.204, "mean_atom_of_the_channel_faces": {"bonds_to_insulator_anions": 2.5, "bonds_to_insulator_cations": 0.25, "bonds_along_the_face": 0.0, "share_with_under_four_bonds": 0.0}, "largest_force_left_ev_angstrom": 0.385, "quench_ps": 13.8, "structure_from_learned_potential": {"lattice_angstrom": [[11.81, 0.0, 0.0], [0.0, 11.81, 0.0], [0.0, 0.0, 32.614]], "sites_fractional": [["In", 0.9946, 0.9976, 0.4574], ["In", 0.2219, 0.2244, 0.4454], ["In", 0.0001, 0.5224, 0.4601], ["In", 0.2517, 0.7527, 0.4636], ["In", 0.4803, 0.0161, 0.4631], ["In", 0.7393, 0.2531, 0.4411], ["In", 0.5113, 0.5156, 0.4551], ["In", 0.7266, 0.7332, 0.4486], ["P", 0.1128, 0.3828, 0.4111], ["P", 0.3697, 0.1182, 0.4053], ["P", 0.1206, 0.87, 0.4098], ["P", 0.3681, 0.6288, 0.4117], ["P", 0.6071, 0.3799, 0.404], ["P", 0.8766, 0.122, 0.4062], ["P", 0.6163, 0.8869, 0.4101], ["P", 0.8673, 0.6164, 0.4068], ["In", 0.9987, 0.2518, 0.362], ["In", 0.2411, 0.99, 0.3621], ["In", 0.9965, 0.7474, 0.3639], ["In", 0.248, 0.5018, 0.3644], ["In", 0.4917, 0.245, 0.3606], ["In", 0.7462, 0.9958, 0.3624], ["In", 0.4987, 0.7531, 0.3646], ["In", 0.746, 0.4956, 0.3609], ["P", 0.125, 0.125, 0.3168], ["P", 0.375, 0.375, 0.3168], ["P", 0.125, 0.625, 0.3168], ["P", 0.375, 0.875, 0.3168], ["P", 0.625, 0.125, 0.3168], ["P", 0.875, 0.375, 0.3168], ["P", 0.625, 0.625, 0.3168], ["P", 0.875, 0.875, 0.3168], ["In", 0.0, 0.0, 0.2716], ["In", 0.25, 0.25, 0.2716], ["In", 0.0, 0.5, 0.2716], ["In", 0.25, 0.75, 0.2716], ["In", 0.5, 0.0, 0.2716], ["In", 0.75, 0.25, 0.2716], ["In", 0.5, 0.5, 0.2716], ["In", 0.75, 0.75, 0.2716], ["P", 0.125, 0.375, 0.2263], ["P", 0.375, 0.125, 0.2263], ["P", 0.125, 0.875, 0.2263], ["P", 0.375, 0.625, 0.2263], ["P", 0.625, 0.375, 0.2263], ["P", 0.875, 0.125, 0.2263], ["P", 0.625, 0.875, 0.2263], ["P", 0.875, 0.625, 0.2263], ["In", 0.0, 0.25, 0.1811], ["In", 0.25, 0.0, 0.1811], ["In", 0.0, 0.75, 0.1811], ["In", 0.25, 0.5, 0.1811], ["In", 0.5, 0.25, 0.1811], ["In", 0.75, 0.0, 0.1811], ["In", 0.5, 0.75, 0.1811], ["In", 0.75, 0.5, 0.1811], ["P", 0.125, 0.125, 0.1358], ["P", 0.375, 0.375, 0.1358], ["P", 0.125, 0.625, 0.1358], ["P", 0.375, 0.875, 0.1358], ["P", 0.625, 0.125, 0.1358], ["P", 0.875, 0.375, 0.1358], ["P", 0.625, 0.625, 0.1358], ["P", 0.875, 0.875, 0.1358], ["In", 0.0099, 0.9905, 0.0919], ["In", 0.2588, 0.2467, 0.0899], ["In", 0.0062, 0.4939, 0.0912], ["In", 0.2565, 0.7491, 0.089], ["In", 0.4964, 0.0003, 0.0904], ["In", 0.7529, 0.2472, 0.0918], ["In", 0.5086, 0.4935, 0.0904], ["In", 0.756, 0.7421, 0.0885], ["P", 0.1337, 0.3711, 0.0437], ["P", 0.3829, 0.1261, 0.0415], ["P", 0.1298, 0.8729, 0.0429], ["P", 0.3906, 0.6243, 0.0451], ["P", 0.6358, 0.3698, 0.0447], ["P", 0.8868, 0.1215, 0.0502], ["P", 0.6187, 0.8704, 0.0457], ["P", 0.8901, 0.6169, 0.0445], ["In", 0.0066, 0.2368, 0.0019], ["In", 0.23, 0.0192, 0.9994], ["In", 0.0155, 0.738, 0.9945], ["In", 0.2431, 0.5174, 0.0031], ["In", 0.5324, 0.2315, 0.9955], ["In", 0.7652, 0.9892, 0.0103], ["In", 0.5187, 0.7391, 0.9946], ["In", 0.7959, 0.4634, 0.0028], ["O", 0.9544, 0.4417, 0.7599], ["O", 0.8604, 0.9187, 0.7076], ["N", 0.9468, 0.5412, 0.5262], ["O", 0.0666, 0.3293, 0.899], ["O", 0.115, 0.6758, 0.5601], ["O", 0.7312, 0.278, 0.9065], ["N", 0.3593, 0.2139, 0.7962], ["N", 0.3231, 0.4967, 0.944], ["N", 0.3951, 0.9269, 0.8315], ["O", 0.8924, 0.4247, 0.5952], ["O", 0.6764, 0.5947, 0.8626], ["Ta", 0.8467, 0.4057, 0.5293], ["Ta", 0.4076, 0.0582, 0.7924], ["N", 0.779, 0.4475, 0.6982], ["O", 0.8753, 0.056, 0.5028], ["Ta", 0.5133, 0.7498, 0.5217], ["O", 0.7547, 0.4579, 0.7973], ["Ta", 0.7326, 0.6375, 0.8104], ["O", 0.9666, 0.1184, 0.7473], ["O", 0.1055, 0.6703, 0.8005], ["N", 0.8992, 0.1446, 0.92], ["O", 0.0699, 0.024, 0.6746], ["O", 0.653, 0.1316, 0.4825], ["Ta", 0.0324, 0.0468, 0.9125], ["O", 0.8923, 0.6272, 0.8138], ["Ta", 0.7269, 0.1137, 0.923], ["O", 0.6831, 0.1424, 0.979], ["Ta", 0.1223, 0.6368, 0.6579], ["Ta", 0.202, 0.9881, 0.5217], ["O", 0.9393, 0.8523, 0.7967], ["O", 0.2957, 0.4531, 0.8199], ["N", 0.9846, 0.626, 0.6303], ["Ta", 0.4118, 0.3412, 0.8234], ["Ta", 0.604, 0.384, 0.5862], ["O", 0.3805, 0.2454, 0.9502], ["O", 0.1244, 0.1076, 0.4813], ["O", 0.5074, 0.8571, 0.6721], ["O", 0.0687, 0.4232, 0.8244], ["N", 0.8446, 0.4359, 0.876], ["O", 0.9893, 0.4293, 0.6717], ["Ta", 0.8334, 0.1769, 0.7743], ["Ta", 0.994, 0.976, 0.7208], ["O", 0.2383, 0.7516, 0.8767], ["O", 0.0024, 0.1598, 0.5764], ["O", 0.3329, 0.3942, 0.6625], ["O", 0.7623, 0.9626, 0.9429], ["O", 0.5643, 0.354, 0.9482], ["O", 0.5268, 0.5315, 0.9096], ["O", 0.1649, 0.1069, 0.8856], ["O", 0.21, 0.1218, 0.5533], ["O", 0.7155, 0.8214, 0.6366], ["Ta", 0.3102, 0.1444, 0.9077], ["O", 0.137, 0.2342, 0.6407], ["Ta", 0.6748, 0.4407, 0.9], ["Ta", 0.1743, 0.4128, 0.8669], ["O", 0.8734, 0.6698, 0.7333], ["N", 0.1702, 0.6698, 0.9706], ["O", 0.191, 0.769, 0.6396], ["Ta", 0.2648, 0.7393, 0.5777], ["O", 0.7937, 0.3947, 0.476], ["O", 0.0907, 0.6736, 0.477], ["Sr", 0.6956, 0.7854, 0.7159], ["O", 0.8694, 0.7791, 0.4841], ["O", 0.494, 0.4722, 0.6104], ["Ta", 0.6505, 0.4285, 0.7489], ["Ta", 0.4258, 0.3873, 0.9201], ["O", 0.7207, 0.2737, 0.751], ["O", 0.893, 0.7877, 0.5669], ["O", 0.5673, 0.083, 0.9133], ["Ta", 0.8039, 0.7966, 0.9396], ["Ta", 0.5465, 0.9981, 0.8639], ["N", 0.5915, 0.6564, 0.4827], ["O", 0.3767, 0.0, 0.7428], ["O", 0.973, 0.3023, 0.5092], ["O", 0.9193, 0.6872, 0.9397], ["O", 0.7793, 0.2488, 0.5486], ["Ta", 0.7496, 0.1069, 0.5274], ["Ta", 0.8109, 0.8887, 0.5982], ["Ta", 0.2252, 0.3612, 0.6217], ["Ta", 0.0333, 0.5313, 0.5839], ["N", 0.1055, 0.3773, 0.5731], ["O", 0.9542, 0.9996, 0.8584], ["Sr", 0.0222, 0.7154, 0.8741], ["O", 0.7856, 0.035, 0.7904], ["O", 0.3149, 0.0234, 0.944], ["Ta", 0.548, 0.7572, 0.6315], ["Ta", 0.831, 0.9278, 0.8354], ["O", 0.6918, 0.3321, 0.6288], ["Ta", 0.0979, 0.2496, 0.5391], ["N", 0.9104, 0.3584, 0.9691], ["O", 0.8611, 0.8402, 0.9934], ["O", 0.0846, 0.8475, 0.7359], ["N", 0.1862, 0.5292, 0.6197], ["Ta", 0.3906, 0.2808, 0.5275], ["O", 0.2489, 0.8936, 0.5685], ["Ta", 0.846, 0.3628, 0.6494], ["Ta", 0.3433, 0.7758, 0.8313], ["O", 0.0961, 0.111, 0.9673], ["Ta", 0.92, 0.5176, 0.7137], ["O", 0.5349, 0.2634, 0.56], ["O", 0.5358, 0.8969, 0.5048], ["O", 0.3264, 0.3127, 0.5816], ["O", 0.0799, 0.6188, 0.7169], ["Ta", 0.4513, 0.5213, 0.6687], ["N", 0.4177, 0.7279, 0.9383], ["O", 0.3378, 0.6093, 0.6936], ["N", 0.8866, 0.2557, 0.8189], ["O", 0.1629, 0.5551, 0.8889], ["O", 0.4114, 0.1448, 0.5016], ["N", 0.309, 0.315, 0.8799], ["O", 0.4595, 0.6833, 0.8489], ["O", 0.4107, 0.1065, 0.8673], ["N", 0.6588, 0.7258, 0.9475], ["Ta", 0.2687, 0.6502, 0.927], ["Sr", 0.2418, 0.5527, 0.7592], ["Ta", 0.9922, 0.7519, 0.5178], ["O", 0.5271, 0.3562, 0.8686], ["O", 0.8274, 0.8178, 0.8795], ["O", 0.3173, 0.7392, 0.7771], ["O", 0.3057, 0.9339, 0.4826], ["N", 0.3476, 0.7153, 0.5254], ["N", 0.8918, 0.2123, 0.6574], ["O", 0.7194, 0.9888, 0.5666], ["O", 0.5323, 0.4382, 0.7079], ["O", 0.3954, 0.7178, 0.6109], ["Ta", 0.008, 0.1319, 0.633], ["O", 0.9137, 0.9864, 0.6199], ["Ta", 0.545, 0.6971, 0.9038], ["O", 0.65, 0.5995, 0.7601], ["O", 0.0316, 0.9, 0.9281], ["Ta", 0.9079, 0.3141, 0.914], ["O", 0.5292, 0.3942, 0.7857], ["O", 0.5743, 0.851, 0.8804], ["Ta", 0.0007, 0.7295, 0.767], ["O", 0.719, 0.0259, 0.8658], ["O", 0.2338, 0.3023, 0.5046], ["O", 0.5928, 0.7491, 0.5714], ["O", 0.5629, 0.0588, 0.808], ["Sr", 0.3225, 0.8329, 0.7054], ["O", 0.7304, 0.5027, 0.9455], ["N", 0.0674, 0.8951, 0.5122], ["O", 0.698, 0.4631, 0.5504], ["N", 0.5741, 0.6321, 0.6637], ["O", 0.4491, 0.4002, 0.4982], ["Ta", 0.9029, 0.4159, 0.8208], ["O", 0.7245, 0.7949, 0.805]]}, "structure_after_r2scan": {"lattice_angstrom": [[11.81, 0.0, 0.0], [0.0, 11.81, 0.0], [0.0, 0.0, 32.614]], "sites_fractional": [["In", 0.0, 0.0055, 0.457], ["In", 0.2268, 0.2372, 0.4426], ["In", 0.0054, 0.5346, 0.4587], ["In", 0.2603, 0.7551, 0.4623], ["In", 0.4822, 0.0127, 0.4625], ["In", 0.7348, 0.2529, 0.4394], ["In", 0.517, 0.5154, 0.4563], ["In", 0.7326, 0.7397, 0.4503], ["P", 0.1121, 0.3908, 0.4099], ["P", 0.3745, 0.1237, 0.406], ["P", 0.1228, 0.8736, 0.4095], ["P", 0.3729, 0.6272, 0.4121], ["P", 0.608, 0.3841, 0.4027], ["P", 0.8774, 0.1248, 0.4064], ["P", 0.6174, 0.8884, 0.4107], ["P", 0.8684, 0.6226, 0.4067], ["In", 0.9998, 0.2537, 0.3619], ["In", 0.2443, 0.9936, 0.3627], ["In", 0.9996, 0.7517, 0.3636], ["In", 0.2512, 0.5041, 0.3637], ["In", 0.494, 0.247, 0.3599], ["In", 0.7479, 0.9968, 0.3626], ["In", 0.5009, 0.7533, 0.3648], ["In", 0.7497, 0.4985, 0.3609], ["P", 0.125, 0.125, 0.3168], ["P", 0.375, 0.375, 0.3168], ["P", 0.125, 0.625, 0.3168], ["P", 0.375, 0.875, 0.3168], ["P", 0.625, 0.125, 0.3168], ["P", 0.875, 0.375, 0.3168], ["P", 0.625, 0.625, 0.3168], ["P", 0.875, 0.875, 0.3168], ["In", 0.0, 0.0, 0.2716], ["In", 0.25, 0.25, 0.2716], ["In", 0.0, 0.5, 0.2716], ["In", 0.25, 0.75, 0.2716], ["In", 0.5, 0.0, 0.2716], ["In", 0.75, 0.25, 0.2716], ["In", 0.5, 0.5, 0.2716], ["In", 0.75, 0.75, 0.2716], ["P", 0.125, 0.375, 0.2263], ["P", 0.375, 0.125, 0.2263], ["P", 0.125, 0.875, 0.2263], ["P", 0.375, 0.625, 0.2263], ["P", 0.625, 0.375, 0.2263], ["P", 0.875, 0.125, 0.2263], ["P", 0.625, 0.875, 0.2263], ["P", 0.875, 0.625, 0.2263], ["In", 0.0, 0.25, 0.1811], ["In", 0.25, 0.0, 0.1811], ["In", 0.0, 0.75, 0.1811], ["In", 0.25, 0.5, 0.1811], ["In", 0.5, 0.25, 0.1811], ["In", 0.75, 0.0, 0.1811], ["In", 0.5, 0.75, 0.1811], ["In", 0.75, 0.5, 0.1811], ["P", 0.125, 0.125, 0.1358], ["P", 0.375, 0.375, 0.1358], ["P", 0.125, 0.625, 0.1358], ["P", 0.375, 0.875, 0.1358], ["P", 0.625, 0.125, 0.1358], ["P", 0.875, 0.375, 0.1358], ["P", 0.625, 0.625, 0.1358], ["P", 0.875, 0.875, 0.1358], ["In", 0.0095, 0.99, 0.0922], ["In", 0.2576, 0.2481, 0.09], ["In", 0.0043, 0.4953, 0.0907], ["In", 0.257, 0.7462, 0.0889], ["In", 0.4964, 0.9999, 0.0908], ["In", 0.7514, 0.2481, 0.0918], ["In", 0.507, 0.494, 0.0903], ["In", 0.756, 0.7412, 0.0881], ["P", 0.1329, 0.3716, 0.0432], ["P", 0.3817, 0.1265, 0.0423], ["P", 0.1295, 0.8711, 0.0433], ["P", 0.3854, 0.6183, 0.0432], ["P", 0.633, 0.3703, 0.0447], ["P", 0.8818, 0.117, 0.0508], ["P", 0.6117, 0.8653, 0.046], ["P", 0.8939, 0.6227, 0.0434], ["In", 0.006, 0.2331, 0.0046], ["In", 0.23, 0.0188, 0.001], ["In", 0.0161, 0.7521, 0.9903], ["In", 0.2374, 0.5159, 0.9993], ["In", 0.5293, 0.2297, 0.9965], ["In", 0.7588, 0.9842, 0.0113], ["In", 0.5102, 0.736, 0.9937], ["In", 0.7933, 0.4684, 0.0047], ["O", 0.9743, 0.4403, 0.7641], ["O", 0.8985, 0.8892, 0.7117], ["N", 0.9491, 0.5388, 0.5237], ["O", 0.0662, 0.3317, 0.9096], ["O", 0.1217, 0.6892, 0.5576], ["O", 0.724, 0.2677, 0.9103], ["N", 0.3523, 0.2093, 0.7948], ["N", 0.3015, 0.4853, 0.9363], ["N", 0.3971, 0.9172, 0.8279], ["O", 0.9041, 0.4314, 0.5963], ["O", 0.666, 0.5791, 0.8625], ["Ta", 0.8481, 0.4038, 0.5254], ["Ta", 0.4062, 0.0543, 0.791], ["N", 0.7859, 0.4481, 0.703], ["O", 0.8723, 0.0607, 0.5024], ["Ta", 0.5216, 0.7512, 0.5233], ["O", 0.7589, 0.4488, 0.7946], ["Ta", 0.7339, 0.6236, 0.8125], ["O", 0.9569, 0.1205, 0.744], ["O", 0.0949, 0.6699, 0.796], ["N", 0.8944, 0.1378, 0.9227], ["O", 0.0804, 0.0354, 0.6699], ["O", 0.6471, 0.1336, 0.4818], ["Ta", 0.0249, 0.0378, 0.9158], ["O", 0.8847, 0.5945, 0.8262], ["Ta", 0.7178, 0.1045, 0.9238], ["O", 0.6734, 0.1312, 0.9798], ["Ta", 0.1115, 0.6436, 0.6535], ["Ta", 0.2222, 0.0039, 0.518], ["O", 0.9427, 0.8401, 0.8023], ["O", 0.2853, 0.4482, 0.8209], ["N", 0.982, 0.6412, 0.6221], ["Ta", 0.4008, 0.3366, 0.8229], ["Ta", 0.6146, 0.3752, 0.5841], ["O", 0.3716, 0.2378, 0.9499], ["O", 0.1341, 0.1167, 0.4792], ["O", 0.527, 0.8484, 0.6768], ["O", 0.064, 0.3921, 0.8318], ["N", 0.8368, 0.4181, 0.8786], ["O", 0.9928, 0.4581, 0.674], ["Ta", 0.8208, 0.1674, 0.7728], ["Ta", 0.0131, 0.9891, 0.718], ["O", 0.2307, 0.7547, 0.8741], ["O", 0.9963, 0.1786, 0.5751], ["O", 0.3382, 0.3972, 0.6574], ["O", 0.7567, 0.955, 0.9437], ["O", 0.555, 0.3456, 0.9479], ["O", 0.5174, 0.5222, 0.9116], ["O", 0.1554, 0.0981, 0.8881], ["O", 0.1995, 0.1258, 0.5552], ["O", 0.7269, 0.8248, 0.6378], ["Ta", 0.3035, 0.1332, 0.9082], ["O", 0.1386, 0.2475, 0.6384], ["Ta", 0.6664, 0.4294, 0.9025], ["Ta", 0.1699, 0.4071, 0.8735], ["O", 0.8752, 0.6682, 0.7442], ["N", 0.1653, 0.6678, 0.9679], ["O", 0.1931, 0.7708, 0.6366], ["Ta", 0.2715, 0.7539, 0.5759], ["O", 0.7906, 0.3974, 0.4737], ["O", 0.0965, 0.6828, 0.4767], ["Sr", 0.7025, 0.7821, 0.7186], ["O", 0.881, 0.7934, 0.4828], ["O", 0.5041, 0.4635, 0.6071], ["Ta", 0.6445, 0.4214, 0.7502], ["Ta", 0.4157, 0.3769, 0.9185], ["O", 0.7066, 0.2656, 0.7505], ["O", 0.9035, 0.8087, 0.5649], ["O", 0.5591, 0.0758, 0.9129], ["Ta", 0.7945, 0.7877, 0.9408], ["Ta", 0.5404, 0.9904, 0.8633], ["N", 0.5974, 0.6575, 0.4839], ["O", 0.3895, 0.9995, 0.7403], ["O", 0.9717, 0.3002, 0.5056], ["O", 0.9114, 0.6812, 0.94], ["O", 0.7766, 0.2529, 0.548], ["Ta", 0.7457, 0.1097, 0.5265], ["Ta", 0.8135, 0.898, 0.5978], ["Ta", 0.2277, 0.3676, 0.6173], ["Ta", 0.0327, 0.5356, 0.5792], ["N", 0.1153, 0.3847, 0.567], ["O", 0.9494, 0.9863, 0.8626], ["Sr", 0.0105, 0.7148, 0.8708], ["O", 0.7855, 0.02, 0.7902], ["O", 0.3113, 0.0134, 0.9448], ["Ta", 0.56, 0.7594, 0.6314], ["Ta", 0.8256, 0.9182, 0.8366], ["O", 0.7035, 0.3396, 0.6291], ["Ta", 0.0999, 0.2522, 0.5354], ["N", 0.8973, 0.3488, 0.9735], ["O", 0.8493, 0.832, 0.995], ["O", 0.1125, 0.881, 0.7427], ["N", 0.1793, 0.5303, 0.6191], ["Ta", 0.3964, 0.2709, 0.527], ["O", 0.2669, 0.907, 0.5647], ["Ta", 0.8525, 0.3773, 0.6507], ["Ta", 0.3393, 0.7679, 0.8295], ["O", 0.0933, 0.1068, 0.9695], ["Ta", 0.9211, 0.5201, 0.7211], ["O", 0.5412, 0.2519, 0.5588], ["O", 0.5428, 0.8964, 0.5055], ["O", 0.3334, 0.3184, 0.5778], ["O", 0.0756, 0.6453, 0.7135], ["Ta", 0.4608, 0.5148, 0.6668], ["N", 0.4073, 0.7169, 0.9368], ["O", 0.3552, 0.6025, 0.695], ["N", 0.8737, 0.2485, 0.8159], ["O", 0.1455, 0.5604, 0.8847], ["O", 0.3893, 0.119, 0.5079], ["N", 0.3034, 0.3014, 0.8788], ["O", 0.4519, 0.6736, 0.8485], ["O", 0.3999, 0.0915, 0.8667], ["N", 0.6483, 0.717, 0.9478], ["Ta", 0.2562, 0.6478, 0.9226], ["Sr", 0.2329, 0.5439, 0.7572], ["Ta", 0.0054, 0.7724, 0.5168], ["O", 0.5176, 0.3505, 0.8683], ["O", 0.8165, 0.8106, 0.8815], ["O", 0.3126, 0.7271, 0.7759], ["O", 0.3144, 0.9283, 0.4774], ["N", 0.3559, 0.7159, 0.5257], ["N", 0.9018, 0.2288, 0.6594], ["O", 0.7174, 0.9945, 0.5668], ["O", 0.5408, 0.4281, 0.7047], ["O", 0.4036, 0.7394, 0.6103], ["Ta", 0.009, 0.1448, 0.6307], ["O", 0.9082, 0.0027, 0.621], ["Ta", 0.5364, 0.6868, 0.9036], ["O", 0.6468, 0.5918, 0.7616], ["O", 0.0249, 0.8927, 0.9356], ["Ta", 0.9036, 0.3068, 0.9186], ["O", 0.5197, 0.3934, 0.7856], ["O", 0.5653, 0.843, 0.8807], ["Ta", 0.0138, 0.7532, 0.7612], ["O", 0.7135, 0.0182, 0.8662], ["O", 0.242, 0.3021, 0.5032], ["O", 0.6083, 0.7552, 0.5718], ["O", 0.5596, 0.0593, 0.8085], ["Sr", 0.3383, 0.8238, 0.7055], ["O", 0.7217, 0.4957, 0.947], ["N", 0.0848, 0.9103, 0.5109], ["O", 0.7036, 0.4632, 0.5495], ["N", 0.5826, 0.6249, 0.6583], ["O", 0.4604, 0.381, 0.4945], ["Ta", 0.9013, 0.4091, 0.824], ["O", 0.7289, 0.7833, 0.8072]]}, "definitions": "The barrier for holes is the channel's valence edge less the insulator's, and that for electrons is the insulator's conduction edge less the channel's. By our own rule, the glass's valence edge passes over one filled level for every 20 anions, which in oxides usually puts it 0.2 to 0.7 eV under the highest, and with nitrogen can put it further. Its conduction edge passes over up to as many empty levels that are spread over fewer than ten atoms.", "run_times": ["r²SCAN and HSE06 on the channel's crystal in our DFT code (8 atoms): 28 s on 16 vCPUs (AMD EPYC).", "melt, quench and vibrations of the glass with PET-MAD, 6 runs (94 atoms): 1,046 to 1,447 s each on 4 vCPUs (Intel Xeon).", "r²SCAN relaxation of the glass in our DFT code, 6 runs (94 atoms): 222 to 1,419 s each on 16 vCPUs (Intel Xeon).", "levels of the glass in our DFT code, once with HSE06 and twice with dielectric-dependent PBE0, 6 runs (94 atoms): 174 to 689 s each on 16 vCPUs (AMD EPYC, Intel Xeon).", "melt and quench of the insulator on the channel with PET-MAD, 10 runs (234 atoms): 717 to 6,913 s each on 16 vCPUs (AMD EPYC, Intel Xeon).", "r²SCAN relaxation of the stack in our DFT code, 10 runs (234 atoms): 227 to 833 s each on 16 vCPUs (AMD EPYC, Intel Xeon)."]}